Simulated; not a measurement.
{"formula": "Ag2HgSiSe2S2", "space_group": "Fmm2", "property": "dielectric response", "method": {"name": "r²SCAN perturbation theory, at 0 K", "program": "dft", "known_error": "In our tests against measurements, in r²SCAN, electronic permittivities over 5, in transition metals' compounds, were typically 16% too high (12 crystals)."}, "notes": ["In our tests on crystals that have gaps under 1.5 eV and no Pb or Bi, the electronic permittivity was up to 40% off.", "The indices and the reflectance, at normal incidence, hold well below the gap and above the vibrations, and the polarisability is by Clausius and Mossotti's relation. A single permittivity is a mean over directions, and the single index and the reflectance follow from the mean electronic permittivity. The principal indices are listed lowest first, and the birefringence is their spread.", "Tensors have x along a and y in the plane of a and b, and a Born tensor is that of the atom at its site's listed position, with a row for each direction of the field.", "The listed frequencies are harmonic, at Γ and transverse, with each degenerate set given once. Stability away from Γ wasn't calculated.", "The values leave out spin–orbit coupling.", "The remaining notes are on the crystal's structure and ground state.", "r²SCAN puts Cu's and Ag's filled d levels too high, so such a compound's gap is typically 0.6 to 1.1 eV too narrow, and can close."], "caution": "Some of these results are doubtful; see the notes after them.", "values": {"static_permittivity": null, "electronic_permittivity": 7.87, "ionic_permittivity": null, "refractive_index": 2.81, "principal_refractive_indices": [2.682, 2.727, 2.999], "birefringence": 0.317, "reflectance_below_the_gap": 0.225, "electronic_polarisability_Å3_per_formula_unit": 32.1, "static_permittivity_tensor": null, "electronic_permittivity_tensor": [[7.44, 0, 0], [0, 8.99, 0], [0, 0, 7.19]], "born_charges_e": [{"site": "Ag", "mean": 1.19, "tensor": [[1.11, 0.09, 0], [-0.11, 1.12, 0], [0, 0, 1.34]]}, {"site": "Hg", "mean": 2.73, "tensor": [[3.03, 0, 0], [0, 3.43, 0], [0, 0, 1.71]]}, {"site": "Si", "mean": 2.89, "tensor": [[3.2, 0, 0], [0, 3.2, 0], [0, 0, 2.29]]}, {"site": "Se", "mean": -1.85, "tensor": [[-1.0, 0, 0], [0, -3.04, -0.7], [0, -0.3, -1.5]]}, {"site": "S", "mean": -2.15, "tensor": [[-3.22, 0, 0.65], [0, -1.4, 0], [0.37, 0, -1.84]]}], "infrared_active_frequencies_cm-1": [11, 24, 43, 62, 65, 105, 125, 125, 165, 167, 180, 233, 237, 238, 302, 369, 467, 480], "permittivity_that_each_adds": null, "other_optical_frequencies_cm-1": [41, 156, 262], "highest_polar_longitudinal_frequency_cm-1": 511}, "structure": {"cell": {"a": 8.013, "b": 8.198, "c": 11.757}, "sites": [["Ag", "8b", 0.25, 0.25, 0], ["Hg", "4a", 0, 0, 0.2456], ["Si", "4a", 0, 0, 0.7285], ["Se", "8c", 0, 0.2166, 0.8525], ["S", "8d", 0.2166, 0, 0.6229]], "relaxed_in": "r²SCAN", "starting_structure": "a calculated one from the Open Quantum Materials Database"}, "ground_state": {"method": "r²SCAN", "program": "dft", "energy_above_hull_meV_per_atom": 41, "magnetic_order": "none"}, "notes_on_the_results": {"notes": ["The least direct gap is only 0.67 eV in r²SCAN, whose gaps are usually too narrow, so the electronic permittivity and the figures that grow with it may be too large. In our tests r²SCAN's ε∞ was 7% above measurement in GaAs, but 29% in Cu₂O, whose band edge has d states.", "The static permittivity is too unsure to count as a result. A polar vibration, at 11 cm⁻¹, is too near zero to tell whether the crystal would distort, since for such a vibration a real frequency under 20 cm⁻¹ can't be told from an imaginary one. As calculated, the static permittivity would be 26.5 along a, 15.3 along b and 10.2 along c, with a mean of 17.3. The polar vibrations' mean frequency, weighted by what each adds and taken over inverse squares, is only roughly 17 cm⁻¹.", "The lowest optical vibration's kinetic energy is 56% Hg and 31% Ag, and the highest one's 62% Si and 38% S."]}, "run_times": {"this_property": ["r²SCAN DFPT Γ-point phonons, permittivity and Born charges with their ground state (8 atoms, 200 k-points, further k-points of its own for the field's response): 97 s on 16 vCPUs (AMD EPYC).", "r²SCAN DFPT Γ-point phonons with their ground state (8 atoms, 864 k-points): 1.8 min on 16 vCPUs (AMD EPYC).", "Together these used 54 vCPU-minutes."]}}